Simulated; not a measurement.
{"material": "BiAl₀.₇₅Sc₀.₂₅O₃/AgSbO₃ on AgSbO₃(001)", "family": "junctions of perovskite oxides", "design": {"substrate": "AgSbO3", "face": "001", "first": "BiAl0.75Sc0.25O3", "second": "AgSbO3"}, "junction": "BiAl₀.₇₅Sc₀.₂₅O₃/AgSbO₃ on AgSbO₃(001)", "structure": "perovskite", "substrate": "AgSbO₃", "face": "(001)", "method": {"program": "dft", "version": "0.2.0 for most permittivities and relaxations of superlattices", "settings": "PAW at 520 eV. Each layer is relaxed in r²SCAN as a strained bulk crystal. Its band edges are those of a dielectric-dependent hybrid, which is PBE0 with its share of exact exchange set once to the inverse of the layer's electronic permittivity in r²SCAN. r²SCAN adds the shifts from a finer k-mesh and from spin–orbit coupling. The potentials at the atoms of an r²SCAN superlattice line up the two layers, whose middles are held while the interfaces relax, and the barriers are the mean of its two interfaces'."}, "check_against_measurements": {"summary": "The barrier for holes was compared with five measured junctions (Schafranek et al., 2011; Treske et al., 2015; Baniecki et al., 2017; Kim et al., 2019; Hoffmann et al., 2026), which are too few for a verdict. Two of the five are photoemission values that their authors think 0.3 and 0.4 eV too small, and two more junctions were left out since laboratories disagree. Its mean error was 0.58 eV in a value, more than the measured values' mean size of 0.34 eV, and 0.43 eV in a change between two junctions, which beats predicting no change (0.73 eV) only through one of the five. Two barriers calculated as 1.1 eV were measured as 0.16 and 0.30 eV, and one calculated as −0.54 eV as 0.15 eV. HSE06, which hadn't been chosen beforehand, did better on the same five, with 0.37 eV in a value and 0.16 eV in a change. The barrier for electrons did worse than predicting no change, with a mean error of 1.2 eV on six junctions, whose values were derived from valence offsets and gaps, or from tunnelling fits that their authors call underestimates (Kim et al., 2017 and 2019; Cho et al., 2021). Alloys and the gaps are unchecked.", "properties": {"barrier for holes": {"bar": "missed, with too few cases, an error in a change of 0.43 eV, against a bar of 0.35 and 0.73 for predicting no change, and an error in a value of 0.58 eV, against a bar of 0.17", "least_change_taken_as_resolved": "0.75 eV"}}, "failed": {"barrier for electrons": "an error in a change of 0.83 eV, against a bar of 0.13 and 0.27 for predicting no change"}}, "warnings": "An alloy is one small ordered cell, the interfaces are undoped, and the atoms don't vibrate. Whether a layer could be grown, or would relax its strain, separate or take another structure, is untested. Each bulk layer keeps a centre of inversion, so a ferroelectric is calculated unpolarised. The superlattice's free planes can polarise. In five junctions with a titanate, barring their moves in the plane changed the r²SCAN line-up by up to 0.05 eV. Relaxed in the DFT code's r²SCAN, eleven alloys' lattice constants lay from 0.1% below to 0.8% above the interpolated ones, so an alloy's strains can be out by that much. Two B cations in equal amounts are in rock-salt order, whose gap may be far from a random alloy's. The layers share an AO plane at one interface and a BO₂ plane at the other, and the barriers are the mean of the two. Those planes leave no charge even where the cations' valences differ, so any electron gas is left out.", "definitions": "The barrier for electrons is the second layer's conduction edge less the first's, and that for holes is the first's valence edge less the second's. Of the four methods, the last is the result, and the only one that the check against measurements speaks of. The substrate only sets the lattice in the plane. Strain is positive under tension, against a lattice that in an alloy is interpolated linearly between calculated ones.", "barriers_from_the_first_layer_into_the_second_eV": {"r²SCAN": {"electrons": -2.52, "holes": 0.013}, "HSE06": {"electrons": -2.659, "holes": 0.402}, "dielectric-dependent hybrid": {"electrons": -2.617, "holes": 0.276}, "that hybrid with spin–orbit coupling": {"electrons": -2.059, "holes": 0.172}}, "calculated_alignment": "staggered (type II)", "layers": [{"material": "BiAl₀.₇₅Sc₀.₂₅O₃", "is_an_ordered_model_of_an_alloy": true, "strains_along_the_cell_vectors_in_the_plane_percent": [1.54, 1.54], "principal_strains_in_the_plane_percent": [1.54, 1.54], "strain_along_the_growth_percent": -1.03, "mean_bonds_A": {"Al–O": 1.947, "Sc–O": 2.091}, "mean_B_O_B_angles_degrees": {"in the plane": 155.3, "across the plane": 154.2}, "electronic_permittivity_r2scan": 6.08, "share_of_exact_exchange": 0.164, "orbitals_of_the_edges_r2scan": {"valence": {"O 2s": 0.007, "O 2p": 0.843, "Bi 6s": 0.128, "Bi 6p": 0.011}, "conduction": {"O 2s": 0.127, "O 2p": 0.157, "Sc 3d": 0.032, "Bi 6p": 0.674}}, "gap_eV": {"r²SCAN": 2.696, "HSE06": 3.306, "dielectric-dependent hybrid": 3.398, "that hybrid with spin–orbit coupling": 2.888}, "structure_before_relaxing_A": {"symbols": ["O", "O", "O", "O", "O", "O", "O", "O", "O", "O", "O", "O", "Al", "Al", "Al", "Sc", "Bi", "Bi", "Bi", "Bi"], "cell": [[5.521, 0.0, 0.0], [0.0, 5.521, 0.0], [0.0, 0.0, 7.617603]], "positions": [[1.242225, 1.518275, -0.190467], [4.002725, 1.242225, 0.190467], [1.518275, 4.278775, -0.190467], [4.278775, 4.002725, 0.190467], [0.276011, 0.0, 1.904401], [2.484489, 2.7605, 1.904401], [1.242225, 1.518275, 3.999268], [4.002725, 1.242225, 3.618335], [1.518275, 4.278775, 3.999268], [4.278775, 4.002725, 3.618335], [-0.276011, 0.0, 5.713202], [3.036511, 2.7605, 5.713202], [0.0, 0.0, 0.0], [2.7605, 2.7605, 0.0], [0.0, 0.0, 3.808801], [2.7605, 2.7605, 3.808801], [2.7605, 0.0, 1.904401], [0.0, 2.7605, 1.904401], [2.7605, 0.0, 5.713202], [0.0, 2.7605, 5.713202]]}, "structure_after_relaxing_A": {"symbols": ["O", "O", "O", "O", "O", "O", "O", "O", "O", "O", "O", "O", "Al", "Al", "Al", "Sc", "Bi", "Bi", "Bi", "Bi"], "cell": [[5.521, 0.0, 0.0], [0.0, 5.521, 0.0], [0.025262, -0.001036, 7.6091]], "positions": [[1.261615, 1.501093, 7.283286], [3.964767, 1.196927, 0.307805], [1.581495, 4.323038, 7.301295], [4.284648, 4.018871, 0.325814], [0.421659, 0.133265, 1.867126], [2.338681, 2.830299, 1.791956], [1.04338, 1.586822, 4.046113], [3.997241, 1.079622, 3.457347], [1.549022, 4.440342, 4.151754], [4.502883, 3.933142, 3.562987], [5.124603, -0.1343, 5.741974], [3.207581, 2.689665, 5.817144], [-0.0, -0.0, -0.0], [2.7605, 2.7605, 0.0], [0.012631, -0.000518, 3.80455], [2.773131, 2.759982, 3.80455], [2.871776, -0.177715, 1.811896], [0.030924, 2.457511, 1.920375], [2.674486, 0.176679, 5.797204], [-0.005662, 3.062454, 5.688726]]}}, {"material": "AgSbO₃", "is_an_ordered_model_of_an_alloy": false, "strains_along_the_cell_vectors_in_the_plane_percent": [0.0, 0.0], "principal_strains_in_the_plane_percent": [-0.0, -0.0], "strain_along_the_growth_percent": 0.02, "mean_bonds_A": {"Sb–O": 1.999}, "mean_B_O_B_angles_degrees": {"in the plane": 155.1, "across the plane": 155.3}, "electronic_permittivity_r2scan": 6.02, "share_of_exact_exchange": 0.166, "orbitals_of_the_edges_r2scan": {"valence": {"O 2s": 0.007, "O 2p": 0.34, "Sb 5p": 0.006, "Ag 4d": 0.645}, "conduction": {"O 2s": 0.175, "O 2p": 0.364, "Sb 5s": 0.211, "Ag 5s": 0.16, "Ag 4d": 0.089}}, "gap_eV": {"r²SCAN": 0.19, "HSE06": 1.049, "dielectric-dependent hybrid": 1.058, "that hybrid with spin–orbit coupling": 1.001}, "structure_before_relaxing_A": {"symbols": ["O", "O", "O", "O", "O", "O", "O", "O", "O", "O", "O", "O", "Sb", "Sb", "Sb", "Sb", "Ag", "Ag", "Ag", "Ag"], "cell": [[5.521, 0.0, 0.0], [0.0, 5.521, 0.0], [0.0, 0.0, 7.808]], "positions": [[1.242225, 1.518275, -0.195197], [4.002725, 1.242225, 0.195197], [1.518275, 4.278775, -0.195197], [4.278775, 4.002725, 0.195197], [0.276054, 0.0, 1.952], [2.484446, 2.7605, 1.952], [1.518275, 1.242225, 4.099197], [4.278775, 1.518275, 3.708803], [1.242225, 4.002725, 4.099197], [4.002725, 4.278775, 3.708803], [-0.276054, 0.0, 5.856], [3.036554, 2.7605, 5.856], [0.0, 0.0, 0.0], [2.7605, 2.7605, 0.0], [0.0, 0.0, 3.904], [2.7605, 2.7605, 3.904], [2.7605, 0.0, 1.952], [0.0, 2.7605, 1.952], [2.7605, 0.0, 5.856], [0.0, 2.7605, 5.856]]}, "structure_after_relaxing_A": {"symbols": ["O", "O", "O", "O", "O", "O", "O", "O", "O", "O", "O", "O", "Sb", "Sb", "Sb", "Sb", "Ag", "Ag", "Ag", "Ag"], "cell": [[5.521, 0.0, 0.0], [0.0, 5.521, 0.0], [0.0, 0.035049, 7.809825]], "positions": [[1.162077, 1.632699, 7.508293], [3.922577, 1.162849, 0.301533], [1.598423, 4.393199, 7.508293], [4.358923, 3.923349, 0.301533], [0.427172, 0.008762, 1.952456], [2.333328, 2.769262, 1.952456], [1.598423, 1.180374, 4.206445], [4.358923, 1.615175, 3.60338], [1.162077, 3.940874, 4.206445], [3.922577, 4.375675, 3.60338], [5.093828, 0.026286, 5.857369], [3.187672, 2.786786, 5.857369], [0.0, -0.0, -0.0], [2.7605, 2.7605, -0.0], [0.0, 0.017524, 3.904913], [2.7605, 2.778024, 3.904913], [2.757828, 0.008762, 1.952456], [0.002672, 2.769262, 1.952456], [2.763172, 0.026286, 5.857369], [-0.002672, 2.786786, 5.857369]]}}], "superlattice": {"thicknesses_A": {"AgSbO₃": 21.5, "BiAl₀.₇₅Sc₀.₂₅O₃": 24.7}, "atoms_held": [1, 3, 6, 8, 11, 14, 17, 20, 23, 26, 29, 31, 34, 36, 39, 42, 45, 48, 51, 53, 56, 59, 63, 66, 70, 73, 76, 79, 82, 85, 89, 92, 95, 98, 102, 105, 108, 111, 115, 118], "structure_before_relaxing_A": {"symbols": ["O", "O", "O", "O", "O", "O", "O", "O", "O", "O", "O", "O", "O", "O", "O", "O", "O", "O", "O", "O", "O", "O", "O", "O", "O", "O", "O", "O", "O", "O", "O", "O", "O", "Sb", "Sb", "Sb", "Sb", "Sb", "Sb", "Sb", "Sb", "Sb", "Sb", "Sb", "Ag", "Ag", "Ag", "Ag", "Ag", "Ag", "Ag", "Ag", "Ag", "Ag", "Ag", "O", "O", "O", "O", "O", "O", "O", "O", "O", "O", "O", "O", "O", "O", "O", "O", "O", "O", "O", "O", "O", "O", "O", "O", "O", "O", "O", "O", "O", "O", "O", "O", "O", "O", "O", "O", "O", "O", "O", "Al", "Al", "Al", "Al", "Al", "Al", "Al", "Al", "Al", "Al", "Sc", "Sc", "Sc", "Bi", "Bi", "Bi", "Bi", "Bi", "Bi", "Bi", "Bi", "Bi", "Bi", "Bi", "Bi", "Bi"], "cell": [[5.521, 0.0, 0.0], [0.0, 5.521, 0.0], [0.082102, 0.093018, 46.206594]], "positions": [[1.244178, 1.690668, 45.905062], [1.162077, 1.632699, 7.508293], [1.162077, 1.667748, 15.318118], [3.922577, 1.197898, 8.111358], [3.922577, 1.232947, 15.921183], [1.680525, 4.451168, 45.905062], [1.598423, 4.393199, 7.508293], [1.598423, 4.428248, 15.318118], [4.358923, 3.958398, 8.111358], [4.358923, 3.993447, 15.921183], [0.427172, 0.008762, 1.952456], [0.427172, 0.043811, 9.762281], [0.427172, 0.07886, 17.572106], [2.333328, 2.769262, 1.952456], [2.333328, 2.804311, 9.762281], [2.333328, 2.83936, 17.572106], [1.598423, 1.180374, 4.206445], [1.598423, 1.215423, 12.01627], [1.598423, 1.250472, 19.826095], [4.358923, 1.615175, 3.60338], [4.358923, 1.650224, 11.413205], [4.358923, 1.685273, 19.22303], [1.162077, 3.940874, 4.206445], [1.162077, 3.975923, 12.01627], [1.162077, 4.010972, 19.826095], [3.922577, 4.375675, 3.60338], [3.922577, 4.410724, 11.413205], [3.922577, 4.445773, 19.22303], [5.093828, 0.026286, 5.857369], [5.093828, 0.061335, 13.667194], [3.187672, 2.786786, 5.857369], [3.187672, 2.821835, 13.667194], [3.187672, 2.856884, 21.477019], [0.0, 0.0, -0.0], [5.521, 0.035049, 7.809825], [5.521, 0.070098, 15.61965], [2.7605, 2.795549, 7.809825], [2.7605, 2.830598, 15.61965], [5.521, 0.017524, 3.904913], [5.521, 0.052573, 11.714738], [5.521, 0.087622, 19.524563], [2.7605, 2.778024, 3.904913], [2.7605, 2.813073, 11.714738], [2.7605, 2.848122, 19.524563], [2.757828, 0.008762, 1.952456], [2.757828, 0.043811, 9.762281], [2.757828, 0.07886, 17.572106], [5.523672, 2.769262, 1.952456], [5.523672, 2.804311, 9.762281], [5.523672, 2.83936, 17.572106], [2.763172, 0.026286, 5.857369], [2.763172, 0.061335, 13.667194], [5.518328, 2.786786, 5.857369], [5.518328, 2.821835, 13.667194], [5.518328, 2.856884, 21.477019], [1.242668, 1.598255, 23.05348], [1.26793, 1.597219, 30.66258], [1.293192, 1.596183, 38.27168], [3.971082, 1.293053, 23.687099], [3.996344, 1.292017, 31.296199], [4.021606, 1.290981, 38.905299], [3.964767, 1.196927, 0.307805], [1.562548, 4.4202, 23.071489], [1.58781, 4.419164, 30.680589], [1.613072, 4.418128, 38.289689], [4.290963, 4.114997, 23.705108], [4.316225, 4.113961, 31.314208], [4.341487, 4.112925, 38.923308], [4.284648, 4.018871, 0.325814], [0.427974, 0.229391, 25.24642], [0.453236, 0.228355, 32.85552], [0.478498, 0.227319, 40.46462], [2.344996, 2.926425, 25.17125], [2.370258, 2.925389, 32.78035], [2.39552, 2.924353, 40.38945], [1.049695, 1.682948, 27.425407], [1.074957, 1.681912, 35.034507], [1.100219, 1.680876, 42.643607], [4.003556, 1.175748, 26.836641], [4.028818, 1.174712, 34.445741], [4.05408, 1.173676, 42.054841], [1.555337, 4.536468, 27.531048], [1.580599, 4.535432, 35.140148], [1.605861, 4.534396, 42.749248], [4.509198, 4.029268, 26.942281], [4.53446, 4.028232, 34.551381], [4.559722, 4.027196, 42.160481], [5.105656, 5.483862, 21.512168], [5.130918, 5.482826, 29.121268], [5.15618, 5.48179, 36.730368], [5.181442, 5.480754, 44.339468], [3.213896, 2.785791, 29.196438], [3.239158, 2.784755, 36.805538], [3.26442, 2.783719, 44.414638], [5.527315, 0.096126, 23.379294], [5.552577, 0.09509, 30.988394], [5.577839, 0.094054, 38.597494], [2.766815, 2.856626, 23.379294], [2.792077, 2.85559, 30.988394], [2.817339, 2.854554, 38.597494], [2.7605, 2.7605, -0.0], [5.539946, 0.095608, 27.183844], [5.565208, 0.094572, 34.792944], [5.59047, 0.093536, 42.402044], [2.779446, 2.856108, 27.183844], [2.804708, 2.855072, 34.792944], [2.82997, 2.854036, 42.402044], [2.878091, 5.439411, 25.19119], [2.903353, 5.438375, 32.80029], [2.928615, 5.437339, 40.40939], [5.558239, 2.553637, 25.299669], [0.062501, 2.552601, 32.908769], [0.087763, 2.551565, 40.517869], [2.655539, 0.273841, 21.567398], [2.680801, 0.272805, 29.176498], [2.706063, 0.271769, 36.785598], [2.731325, 0.270733, 44.394698], [5.521653, 3.15858, 29.06802], [5.546915, 3.157544, 36.67712], [5.572177, 3.156508, 44.28622]]}, "structure_after_relaxing_A": {"symbols": ["O", "O", "O", "O", "O", "O", "O", "O", "O", "O", "O", "O", "O", "O", "O", "O", "O", "O", "O", "O", "O", "O", "O", "O", "O", "O", "O", "O", "O", "O", "O", "O", "O", "Sb", "Sb", "Sb", "Sb", "Sb", "Sb", "Sb", "Sb", "Sb", "Sb", "Sb", "Ag", "Ag", "Ag", "Ag", "Ag", "Ag", "Ag", "Ag", "Ag", "Ag", "Ag", "O", "O", "O", "O", "O", "O", "O", "O", "O", "O", "O", "O", "O", "O", "O", "O", "O", "O", "O", "O", "O", "O", "O", "O", "O", "O", "O", "O", "O", "O", "O", "O", "O", "O", "O", "O", "O", "O", "O", "Al", "Al", "Al", "Al", "Al", "Al", "Al", "Al", "Al", "Al", "Sc", "Sc", "Sc", "Bi", "Bi", "Bi", "Bi", "Bi", "Bi", "Bi", "Bi", "Bi", "Bi", "Bi", "Bi", "Bi"], "cell": [[5.521, 0.0, 0.0], [0.0, 5.521, 0.0], [0.082102, 0.093018, 46.206594]], "positions": [[1.2522, 1.537564, 45.92964], [1.162077, 1.632699, 7.508293], [1.161493, 1.671581, 15.334038], [3.922577, 1.197898, 8.111358], [3.927785, 1.238434, 15.927457], [1.542744, 4.296678, 45.89856], [1.598423, 4.393199, 7.508293], [1.597155, 4.42755, 15.304962], [4.358923, 3.958398, 8.111358], [4.359232, 3.996398, 15.914326], [0.413548, -0.016487, 2.007822], [0.427172, 0.043811, 9.762281], [0.427238, 0.03663, 17.562916], [2.364386, 2.750698, 1.957107], [2.333328, 2.804311, 9.762281], [2.343592, 2.885804, 17.563831], [1.579939, 1.179697, 4.221026], [1.598423, 1.215423, 12.01627], [1.628693, 1.240597, 19.764237], [4.355884, 1.60856, 3.601988], [4.358923, 1.650224, 11.413205], [4.367717, 1.687994, 19.195724], [1.150163, 3.943785, 4.225124], [1.162077, 3.975923, 12.01627], [1.183176, 4.023777, 19.857665], [3.916896, 4.37783, 3.61272], [3.922577, 4.410724, 11.413205], [3.89386, 4.493762, 19.314853], [5.073324, 0.02649, 5.878809], [5.093828, 0.061335, 13.667194], [3.179078, 2.783659, 5.850735], [3.187672, 2.821835, 13.667194], [3.116602, 2.735156, 21.441577], [-0.070356, -0.046659, 0.125554], [5.521, 0.035049, 7.809825], [5.522419, 0.069484, 15.611611], [2.7605, 2.795549, 7.809825], [2.763632, 2.834422, 15.611619], [5.505725, 0.014168, 3.950148], [5.521, 0.052573, 11.714738], [5.539976, 0.090798, 19.506312], [2.742352, 2.77608, 3.881156], [2.7605, 2.813073, 11.714738], [2.772896, 2.864207, 19.504201], [2.74758, 0.023982, 1.980347], [2.757828, 0.043811, 9.762281], [2.769228, 0.081704, 17.563091], [5.538129, 2.753768, 1.943425], [5.523672, 2.804311, 9.762281], [5.530451, 2.844513, 17.566379], [2.748508, 0.024703, 5.857928], [2.763172, 0.061335, 13.667194], [5.504272, 2.779735, 5.861271], [5.518328, 2.821835, 13.667194], [5.537993, 2.8666, 21.588576], [1.270588, 1.577593, 23.184052], [1.26793, 1.597219, 30.66258], [1.257277, 1.629377, 38.313797], [3.929832, 1.342382, 23.495985], [3.996344, 1.292017, 31.296199], [4.022955, 1.307636, 38.86578], [3.821106, 1.098821, 0.169141], [1.559476, 4.393767, 23.157857], [1.58781, 4.419164, 30.680589], [1.578348, 4.412629, 38.276435], [4.209413, 4.242519, 23.532712], [4.316225, 4.113961, 31.314208], [4.305788, 4.143878, 38.910876], [4.307377, 3.870795, 0.221863], [0.098098, 0.268993, 25.215487], [0.453236, 0.228355, 32.85552], [0.327284, 0.254253, 40.45592], [2.471786, 2.899916, 25.150172], [2.370258, 2.925389, 32.78035], [2.423152, 2.902379, 40.382365], [1.069453, 1.692666, 27.30653], [1.074957, 1.681912, 35.034507], [1.145851, 1.608658, 42.585048], [3.9763, 1.176833, 27.052088], [4.028818, 1.174712, 34.445741], [4.055766, 1.202394, 42.202483], [1.485588, 4.483049, 27.549684], [1.580599, 4.535432, 35.140148], [1.454248, 4.38622, 42.739494], [4.427203, 4.151791, 26.876301], [4.53446, 4.028232, 34.551381], [4.399601, 4.169219, 42.05473], [5.207771, 5.675253, 21.442679], [5.149874, 5.517343, 29.142913], [5.15618, 5.48179, 36.730368], [5.167331, 5.521943, 44.331334], [3.136905, 2.727976, 29.197022], [3.239158, 2.784755, 36.805538], [2.934487, 2.689875, 44.466721], [5.647935, 0.020072, 23.294997], [5.552577, 0.09509, 30.988394], [5.588982, 0.100385, 38.574495], [2.778502, 2.92337, 23.306306], [2.792077, 2.85559, 30.988394], [2.838802, 2.863117, 38.594979], [2.803526, 2.792855, 0.183231], [5.558248, 0.119311, 27.236893], [5.565208, 0.094572, 34.792944], [5.601167, 0.066808, 42.380772], [2.866061, 2.900749, 27.17245], [2.804708, 2.855072, 34.792944], [2.888069, 2.885148, 42.393605], [3.249957, 5.441112, 25.242817], [2.903353, 5.438375, 32.80029], [3.147148, 5.42303, 40.45209], [5.825218, 2.511945, 25.165727], [0.062501, 2.552601, 32.908769], [0.227567, 2.514436, 40.478429], [2.865441, 0.26832, 21.807273], [2.878033, 0.365534, 29.11855], [2.706063, 0.271769, 36.785598], [2.896068, 0.412822, 44.396586], [5.766611, 3.161801, 29.096629], [5.546915, 3.157544, 36.67712], [5.913008, 3.043481, 44.300753]]}}, "run_times": ["r²SCAN relaxation of a strained layer in the DFT code, 4 runs (20 atoms): 26 to 96 s each on 16 vCPUs (AMD EPYC, Intel Xeon).", "r²SCAN bands and permittivity of a strained layer in the DFT code, 2 runs (20 atoms): 71 to 233 s each on 16 vCPUs (AMD EPYC, Intel Xeon).", "r²SCAN, HSE06, dielectric-dependent hybrid and spin–orbit levels of a strained layer in the DFT code, 2 runs (20 atoms): 135 to 146 s each on 16 vCPUs (AMD EPYC, Intel Xeon).", "r²SCAN relaxation of the superlattice (120 atoms): 512 s on 16 vCPUs (Intel Xeon)."]}